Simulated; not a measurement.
{"formula": "In3AsTeSe2", "space_group": "Cm", "property": "Seebeck coefficient against doping and temperature", "of": {"carriers": "holes"}, "method": {"name": "Boltzmann equation at a constant relaxation time, on r²SCAN's bands with spin–orbit coupling and without rVV10", "program": "The DFT code and BoltzTraP2 26.3.1", "known_error": "In our tests on 18 doped crystals with gaps under 1 eV in r²SCAN, it missed 76 measured coefficients by 24 μV/K in the median, and nine in ten by under 100."}, "notes": ["BoltzTraP2 interpolated the bands from 290 k-points that symmetry leaves distinct, and misses further points near the edges by about 1 meV.", "Each mass is that of one parabolic band with as many holes and the same conductivity or Seebeck coefficient. Those are of the holes alone, and count the undoped crystal's own among them.", "While one sign of carrier conducts, the coefficient depends on how the relaxation time changes with energy, and not on its length. The second set of values has scattering in proportion to the density of states, which in doped crystals missed measurements by more, nearly always falling short, and sometimes had the wrong sign.", "The highest power factor is sought among the dopings of 10¹⁷ to 10²¹ per cm³ that give the coefficient the carriers' own sign, and leave the Fermi level within 0.5 eV of the gap.", "Doping only moves the Fermi level in the static crystal's bands, which is crude at 10²¹ per cm³. Phonon drag and polarons are left out, and whether the crystal can be so doped or so heated isn't calculated.", "The remaining notes are on the crystal's structure and ground state.", "Without spin–orbit coupling, a narrow gap in r²SCAN+rVV10 of a compound of Sb, Te, Hg or Tl can be too wide as well as too narrow."], "caution": "Some of these results are doubtful; see the notes after them.", "structure": {"cell": {"a": 13.888, "b": 4.24, "c": 7.481, "beta": 99.71}, "sites": [["In", "2a", 0, 0, 0], ["In", "2a", 0.2327, 0, 0.7731], ["In", "2a", 0.4925, 0, 0.5147], ["As", "2a", 0.4253, 0, 0.8196], ["Te", "2a", 0.9032, 0, 0.3054], ["Se", "2a", 0.1843, 0, 0.0843], ["Se", "2a", 0.683, 0, 0.5559]], "relaxed_in": "r²SCAN+rVV10", "starting_structure": "a calculated one, made by putting other elements into a structure from the Materials Project or the Crystallography Open Database and relaxing it with the learned potential PET-OMat"}, "values": {"net_doping_per_cm3": [1e+18, 1e+19, 1e+20, 1e+21], "seebeck_coefficient_microvolt_per_K": {"300 K": [562, 365, 179, 29], "600 K": [631, 438, 242, 60], "900 K": [54, 457, 277, 87]}, "seebeck_coefficient_with_scattering_by_density_of_states_microvolt_per_K": {"300 K": [474, 282, 127, 17], "600 K": [346, 390, 205, 47], "900 K": [-426, -3, 242, 73]}, "seebeck_coefficient_by_axis_microvolt_per_K": {"best conducting": {"300 K": [563, 366, 180, 31], "600 K": [636, 440, 244, 63], "900 K": [264, 468, 279, 87]}, "second": {"300 K": [552, 355, 167, 10], "600 K": [606, 421, 224, 36], "900 K": [-231, 415, 260, 79]}, "third": {"300 K": [609, 413, 223, 24], "600 K": [588, 465, 266, 60], "900 K": [-404, 317, 303, 127]}}, "conductivity_over_relaxation_time_1e18_per_ohm_m_s": {"300 K": [0.042, 0.41, 3.8, 23], "600 K": [0.032, 0.31, 3.0, 21], "900 K": [0.063, 0.26, 2.5, 18]}, "conductivity_over_relaxation_time_by_axis_1e18_per_ohm_m_s": {"best conducting": {"300 K": [0.11, 1.0, 9.5, 59], "600 K": [0.081, 0.8, 7.7, 54], "900 K": [0.12, 0.67, 6.4, 48]}, "second": {"300 K": [0.018, 0.18, 1.6, 7.2], "600 K": [0.013, 0.12, 1.2, 6.2], "900 K": [0.042, 0.096, 0.88, 5.5]}, "third": {"300 K": [0.0018, 0.018, 0.19, 1.8], "600 K": [0.002, 0.019, 0.19, 1.5], "900 K": [0.028, 0.021, 0.17, 1.4]}}, "undoped_seebeck_coefficient_microvolt_per_K": {"600 K": -416, "900 K": -289}, "undoped_seebeck_coefficient_with_scattering_by_density_of_states_microvolt_per_K": {"600 K": -565, "900 K": -364}, "undoped_seebeck_coefficient_by_axis_microvolt_per_K": {"best conducting": {"600 K": -238, "900 K": -164}, "second": {"600 K": -555, "900 K": -393}, "third": {"600 K": -592, "900 K": -408}}, "undoped_conductivity_over_relaxation_time_1e18_per_ohm_m_s": {"600 K": 0.0055, "900 K": 0.092}, "undoped_conductivity_over_relaxation_time_by_axis_1e18_per_ohm_m_s": {"best conducting": {"600 K": 0.0077, "900 K": 0.13}, "second": {"600 K": 0.005, "900 K": 0.084}, "third": {"600 K": 0.0038, "900 K": 0.063}}, "undoped_carriers_of_each_sign_per_cm3": {"600 K": 2.3e+16, "900 K": 4.7e+17}, "fermi_level_below_the_valence_band_top_eV": {"300 K": [-0.1, -0.04, 0.03, 0.18], "600 K": [-0.27, -0.15, -0.02, 0.17], "900 K": [-0.44, -0.27, -0.09, 0.16]}, "conductivity_mass_in_electron_masses": {"300 K": [0.67, 0.68, 0.75, 1.2], "600 K": [0.89, 0.9, 0.94, 1.4], "900 K": [1.1, 1.1, 1.1, 1.5]}, "seebeck_mass_in_electron_masses": {"300 K": [1.7, 1.7, 1.7, 0.96], "600 K": [1.5, 1.5, 1.5, 1.0], "900 K": [1.3, 1.3, 1.3, 1.0]}, "highest_power_factor_over_relaxation_time_1e10_W_per_m_K2_s": {"300 K": 12, "600 K": 20, "900 K": 24}, "doping_at_that_power_factor_per_cm3": {"300 K": 1e+20, "600 K": 2e+20, "900 K": 3e+20}, "seebeck_coefficient_at_that_power_factor_microvolt_per_K": {"300 K": 167, "600 K": 182, "900 K": 186}, "gap_of_these_bands_eV": 0.72}, "ground_state": {"method": "r²SCAN+rVV10", "program": "dft", "energy_above_hull_meV_per_atom": 22, "magnetic_order": "none"}, "notes_on_the_results": {"notes": ["The undoped crystal's own electrons and holes change the coefficient by 10 μV/K or more up to 10¹⁹ per cm³ at 900 K, and the second set's often at heavier doping and lower temperature too. Those values hang on the gap, and on giving electrons and holes the same relaxation time. r²SCAN usually makes a gap too narrow. HSE06 gives these bands a gap of 1.10 eV.", "The bands have a gap of 0.72 eV, against a gap of 0.74 eV without spin–orbit coupling.", "Within 0.3 eV of their top, the valence bands have maxima at Γ (one valley).", "The undoped values hang on the gap, and the coefficient above all on the assumption that electrons and holes have the same relaxation time. At 600 K they hold only for a perfect crystal, since a real one's defects can outnumber so few carriers. At 300 K the gap is too wide for the sums to give them.", "The values without an axis are for grains of all orientations side by side. In so low a symmetry the axes are the conductivity's principal ones, which are found anew at each doping and temperature. It can conduct under 5% as well along the third as it does at best, so the coefficient there is of little use, and a few carriers of the other sign can set it."]}, "run_times": {"this_property": ["r²SCAN single point, 2 runs (7 atoms): 13 s (48 k-points) and 29 s (200 k-points) on 4 vCPUs (AMD EPYC).", "r²SCAN single point with band energies (7 atoms, 120 k-points, bands at 197 k-points): 18 s on 16 vCPUs (AMD EPYC).", "r²SCAN single point with band energies (7 atoms, 120 k-points, bands at 17 k-points): 28 s on 4 vCPUs (AMD EPYC).", "r²SCAN+SOC single point with band energies, 4 runs (7 atoms, 96 k-points): from 13 s (bands at 22 k-points) to 50 s (bands at 137 k-points) on 16 vCPUs, summing to 1.9 min.", "BoltzTraP2, band interpolation and Boltzmann transport (7 atoms, 12 bands, 290 irreducible k-points): 20 s on 4 vCPUs (AMD EPYC).", "BoltzTraP2, band interpolation and search for valleys (7 atoms, 12 bands, 290 irreducible k-points): 19 s on 4 vCPUs (AMD EPYC).", "Together these used 43 vCPU-minutes."]}}